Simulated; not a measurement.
{"formula": "InF3", "space_group": "R-3c", "property": "relaxed structure and ground state", "method": {"name": "SCAN", "program": "VASP 6.6.1", "in_general": "The crystal is relaxed with density functional theory in VASP, a plane-wave PAW code, using SCAN, a meta-GGA functional, with spin. DFT starts from a learned potential's guess (PET-MAD or PET-OMat) where that lies near the starting structure, and from the starting structure too where the guess goes far. A few collinear magnetic orders are tried wherever a moment survives, and the relaxation keeps the starting symmetry unless such an order lowers it. All this is at 0 K, for perfectly ordered crystals, without zero-point energy, spin–orbit coupling, a Hubbard U or long-range dispersion forces. VASP gives the energies, forces and stresses, and our own optimiser moves the atoms and the cell, with the stress corrected for the finite cutoff."}, "values": {"volume_Å3_per_atom": 14.48, "density_g_per_cm3": 4.93, "formation_energy_eV_per_atom": -2.789, "band_gap_eV": 5.07, "least_direct_gap_eV": 5.12, "magnetic_order": "none"}, "structure": {"cell": {"a": 5.242, "c": 14.606}, "sites": [["In", "6b", 0, 0, 0], ["F", "18e", 0.3608, 0, 0.25]], "relaxed_in": "SCAN", "starting_structure": "a measured one from the Crystallography Open Database", "before_relaxation": {"space_group": "R-3c", "cell": {"a": 5.41, "c": 14.377}, "sites": [["In", "6b", 0, 0, 0], ["F", "18e", 0.3916, 0, 0.25]]}}, "measured": ["Measured at an unlisted temperature: a = 5.410 Å and c = 14.377 Å (Hoppe and Kissel, Journal of Fluorine Chemistry 24, 327, 1984; COD 1535574). The relaxed volume is 4.6% smaller. In the measured cell, the relaxed fractional coordinates put every atom within 0.17 Å of its measured place."], "notes_on_the_results": {"notes": ["Relaxed InF₃: space group R-3c, 8 atoms in the primitive cell, 14.48 Å³ per atom, 4.93 g/cm³", "Neighbours: In has 6 F at 2.07 Å [InF₆ octahedron]. F has 2 In at 2.07 Å (139° apart). The shortest In–In distance is 3.88 Å.", "DFT ends in this structure both from the starting structure and from a learned potential's guess.", "Formation energy: −2.789 eV per atom, from tetragonal In (space group I4/mmm) and F₂ molecules.", "Magnetism: no moments survive from a start with parallel spins.", "Band gap (SCAN): 5.07 eV, indirect, from the zone-boundary point k = (0, 0.5, 1) to Γ. The least direct gap is 5.12 eV, at Γ. Here k is in the reciprocal axes of the conventional cell."]}, "run_times": {"this_calculation": ["VASP, SCAN single point, 3 runs (8 atoms): from 2.0 min (50 k-points, spin-polarised, light settings) to 2.8 min (200 k-points) on 4 vCPUs (Intel Xeon), summing to 7.5 min.", "The learned potential PET-OMat, finite-difference Hessian to precondition DFT's relaxation, 2 runs (8 atoms): 11 to 12 s each on 4 vCPUs (AMD EPYC).", "VASP, SCAN relaxation, 2 runs (8 atoms): 3.6 min (50 k-points, 3 steps) and 6.6 min (3×3×3 k-mesh, 7 steps) on 4 vCPUs (Intel Xeon).", "VASP, SCAN single point with band energies (8 atoms, 108 k-points, bands at 73 k-points): 8.6 min on 4 vCPUs (Intel Xeon).", "Together these used 1.8 vCPU-hours."]}}